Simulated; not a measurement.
{"what": "the Ti 2p and N 1s XPS lines at a defect", "defect": "interstitial H", "place": "3.2 Å inside the electrode from interface 1", "stack": "amorphous HfO₂ between TiN(001) electrodes with 5.2 more O per nm²", "series": ["XPS lines: Interstitial H, in a stack of amorphous HfO₂ between TiN(001) electrodes with 5.2 more O per nm², by its depth", "XPS lines: Interstitial H inside the electrode, for amorphous HfO₂ between electrodes, by the electrode"], "model": "The clean cell has 301 atoms and an area of 116 Å², with sides of 10.8 and 10.8 Å. It repeats the electrode and the oxide with no vacuum, so it's a shorted capacitor with two interfaces, whose outer planes of metal are 20.0 Å apart. The electrode is 5 atomic planes of rock-salt TiN(001). It has r²SCAN's lattice. The oxide has 6 O atoms beyond its formula for each interface. So thin a glass lies partly in layers along the electrodes. In r²SCAN this glass's bands lie about 0.3 eV higher in its middle than near its faces, which a charged defect feels. The learned potential PET-MAD melted the oxide and cooled it over 19 ps to its bulk's density, with springs that kept the electrode whole and the layers from mixing. r²SCAN took the lowest of 3 such stacks, tried 14 local disturbances on it (none of the last round lowered it by over 0.06 eV), and relaxed its atoms and period. It is one model, and a real interface has many structures. A barrier comes from a straight line through the oxide's inner potentials, extended towards the metal, though in a glass they can bend. ", "method": "XPS binding energies by ΔSCF in VASP 6.6.1, with plane waves to 420 eV and PAW potentials, in the meta-GGA r²SCAN, the meta-GGA LAK and the GGA PBEsol, each self-consistent. A binding energy is the total energy with one core electron taken from one atom, less the ground state's, with the atoms held. The valence electrons relax about the hole. The hole is spherical and has no spin, and the other core electrons are frozen, so there are no multiplets, spin–orbit splittings, satellites or widths. The structures were relaxed beforehand in our DFT code's r²SCAN. The runs have the one k-point (¼, ¼, 0), 0.2 eV of Gaussian smearing and no spin. The electron goes to the Fermi level, so the cell stays neutral. The hole's periodic images are removed by this study's own model of a Gaussian charge between grounded plates, with the oxide's calculated optical permittivity. The metal's electrons screen the hole, partly on its own atom, whose gain is counted in the bands within about 1 eV of the Fermi level. Holes are made only in the metal and within about 5.5 Å of it, since in so small a cell a further one and its images can pull the oxide's conduction band down to the Fermi level. The defect has the lowest form that a search found near its site, from starts that were built by rule or proposed by learned potentials. It's named as it was built, and its bonds show what it became. Only a few of the added and near atoms have a hole. Most near ones were picked for a bond to an added atom or for the largest change of their potential in our DFT code, so they aren't typical. The Fermi level sets its charge. Its own images are removed by that model too, with the static permittivity and a charge that is fitted to the far atoms' levels. The PAW files are H, Hf_sv_GW, N, O and Ti_sv. Where mixing didn't settle, a run went on by direct minimisation, and any error from FEXCP is that first try's.", "known_errors": "Against measurements, this study's HSE06 values (r²SCAN's at metals) were off on average by 0.32 eV (28.4%) in 55 shifts of atoms at interfaces or defects (with the right sign in 50 of the 51 of 0.3 eV or more), 0.33 eV (12.1%) in 16 shifts between layers (with the right sign in 16 of the 16 of 0.3 eV or more) and 0.42 eV (42% of a typical shift of 1 eV) in 38 lines counted from another element's or from a metal's Fermi level. Our marks are 25% with nine right signs in ten for each of the first two groups, and 0.5 eV for the third. By those, the first misses. Without GeO₂'s values, whose miss led us to change Ge's PAW file, the first group was 0.29 eV (26.6%) off, and the first misses. 49 more measured values have no calculated one. A measured peak's assignment to a bonding is itself often inferred, and some were measured on another shell, as Ga's and Ge's 3d. As a test of the frozen core, HSE06's shifts between gas molecules were set against all-electron ΔSCF in PySCF: Ti 2p was, in one shift, 0.29 eV (7%) too large; N 1s was, on average over 5 shifts, 0.07 eV (2%) off. The oxide's binding energies include this model's interface dipole, and are probably too high: against 18 measurements, such stacks' barriers for electrons in our DFT code's HSE06 were 0.8 eV off on average (25%) with oxidised interfaces and 1.3 eV (42%) with stoichiometric ones, mostly too low. In r²SCAN, in two stacks on Ru, a 4 × 4 mesh of k-points lowered the metal's line by 0.12 to 0.13 eV, which can be most of a metal atom's shift, and six of the oxide's by up to 0.06 eV (6% of a shift of 1 eV). In four stacks, twice the area moved eight of the oxide's lines by −0.07 to +0.12 eV. It raised most those whose hole draws part of an electron into the oxide, as happens where the barrier is low. ", "notes": ["In r²SCAN this glass's bands lie about 0.3 eV higher in its middle than near its faces, which a charged defect feels. "], "conventions": "A shift is positive where the binding energy is higher, and counts from a layer's mean line in the clean stack: Ti 2p and N 1s from that of the electrode. A mean line is that of the layer's regular inner atoms, with their mean initial state and the mean screening of up to three of them. In the oxide they are those 3 to 5.5 Å from the metal, which screens them more than it would a thick film, and so unevenly that this zero is uncertain by a few tenths of an eV. A shift's initial-state part is that of the core's Kohn–Sham level in the ground state, and its final-state part is the rest, which comes from how the hole is screened. Each binding energy is calculated as a difference from the same line in a gas, and put on an absolute scale by the measured Ti 2p₃/₂ at 465.4 eV in TiCl₄ (as given in Kahk, Faraday Discuss., 236, 364, 2022) and N 1s at 405.56 eV in NH₃ (as given in Huang, J. Chem. Theory Comput., 20, 7990, 2024). A shift uses no measured value. Bader charges are our DFT code's, in r²SCAN, without the hole. Atoms keep their numbers in the clean stack. A depth counts from the plane that divides two layers, which an interface's own atoms can lie on either side of. Added atoms follow the last. A change is an atom's binding energy with the defect, less its own in the clean stack. Places in Å count from the defect's centre, with z across the layers.", "mean_lines_of_the_clean_stack": [{"line": "Ti 2p", "layer": "electrode", "inner_atoms": 13, "of_which_a_hole_counts_in_the_mean": 1, "shift_eV": "the zero", "Ti 2p₃/₂ binding energy from the Fermi level, eV": {"r²SCAN": 455.06, "LAK": 454.93, "PBEsol": 455.51}, "standard_deviation_of_their_initial_state_shifts_in_PBEsol_eV": 0.03}, {"line": "N 1s", "layer": "electrode", "inner_atoms": 13, "of_which_a_hole_counts_in_the_mean": 1, "shift_eV": "the zero", "N 1s binding energy from the Fermi level, eV": {"r²SCAN": 397.29, "LAK": 397.24, "PBEsol": 397.5}, "standard_deviation_of_their_initial_state_shifts_in_PBEsol_eV": 0.02}], "the_same_atoms_in_the_clean_stack": [{"atom": "Ti88", "place": "2.2 Å into the electrode from the electrode's outer plane at interface 1", "bonds_angstrom": {"N108": 2.049, "N56": 2.091, "N80": 2.105, "N98": 2.123, "N84": 2.128, "N85": 2.135}, "bader_charge": 1.88, "Ti 2p shift, eV": {"r²SCAN": 0.14, "LAK": 0.16, "PBEsol": 0.1}, "parts_of_PBEsol's_shift_eV": {"initial_state": 0.06, "final_state": 0.04}, "Ti 2p₃/₂ binding energy from the Fermi level, eV": {"r²SCAN": 455.2, "LAK": 455.09, "PBEsol": 455.6}}, {"atom": "N69", "place": "4.3 Å into the electrode from the electrode's outer plane at interface 1", "bonds_angstrom": {"Ti73": 2.104, "Ti76": 2.107, "Ti72": 2.114, "Ti49": 2.121, "Ti77": 2.122, "Ti101": 2.124}, "bader_charge": -1.85, "N 1s shift, eV": {"r²SCAN": -0.03, "LAK": -0.03, "PBEsol": -0.03}, "parts_of_PBEsol's_shift_eV": {"initial_state": -0.02, "final_state": -0.01}, "N 1s binding energy from the Fermi level, eV": {"r²SCAN": 397.25, "LAK": 397.2, "PBEsol": 397.47}}], "with_the_defect": [{"place": "3.2 Å into the electrode from the electrode's outer plane at interface 1", "new_bonds_angstrom": {"Ti58–H302": 1.8, "Ti76–H302": 1.8, "Ti88–H302": 1.78, "Ti100–H302": 1.81}, "atoms_with_a_hole": [{"atom": "Ti88", "which": "bonded to the added H", "place": "2.2 Å into the electrode from the electrode's outer plane at interface 1", "bonds_angstrom": {"H302": 1.784, "N108": 2.05, "N84": 2.14, "N85": 2.151, "N80": 2.152, "N56": 2.162, "N98": 2.176}, "bader_charge": 1.85, "Ti 2p shift, eV": {"r²SCAN": 0.08, "LAK": 0.1, "PBEsol": 0.03}, "parts_of_PBEsol's_shift_eV": {"initial_state": 0.02, "final_state": 0.01}, "Ti 2p₃/₂ binding energy from the Fermi level, eV": {"r²SCAN": 455.14, "LAK": 455.03, "PBEsol": 455.54}, "change_eV": {"r²SCAN": -0.06, "LAK": -0.06, "PBEsol": -0.06}, "parts_of_PBEsol's_change_eV": {"initial_state": -0.04, "final_state": -0.02}}, {"atom": "N69", "which": "3.5 Å from the defect's centre", "place": "4.3 Å into the electrode from the electrode's outer plane at interface 1", "bonds_angstrom": {"Ti73": 2.114, "Ti76": 2.116, "Ti72": 2.124, "Ti49": 2.126, "Ti77": 2.128, "Ti101": 2.136}, "bader_charge": -1.84, "N 1s shift, eV": {"r²SCAN": -0.09, "LAK": -0.09, "PBEsol": -0.08}, "parts_of_PBEsol's_shift_eV": {"initial_state": -0.05, "final_state": -0.03}, "N 1s binding energy from the Fermi level, eV": {"r²SCAN": 397.2, "LAK": 397.15, "PBEsol": 397.42}, "change_eV": {"r²SCAN": -0.05, "LAK": -0.05, "PBEsol": -0.05}, "parts_of_PBEsol's_change_eV": {"initial_state": -0.03, "final_state": -0.02}}], "near_atoms_angstrom": {"H302": [0.0, 0.0, 0.0], "Ti88": [-0.79, -1.24, 1.01], "Ti76": [-1.23, 0.81, -1.04], "Ti58": [1.23, -0.83, -1.02], "Ti100": [0.78, 1.24, 1.06], "N68": [0.89, 1.31, -1.13], "N56": [-0.87, -1.35, -1.15], "N80": [1.33, -0.89, 1.17], "N98": [-1.32, 0.86, 1.2], "N108": [-0.82, -1.28, 3.06], "N69": [-1.65, 2.88, -1.04], "N120": [0.8, 1.24, 3.16], "Ti72": [0.42, 3.31, -1.03], "N90": [0.41, 3.29, 1.11], "N75": [-3.31, 0.4, -1.08], "Ti71": [2.91, 1.66, -1.02], "N53": [3.31, -0.43, -1.06]}, "PBEsol's initial-state changes of the near atoms' lines, with no hole, eV": {"Ti88 2p": -0.04, "Ti76 2p": 0.01, "Ti58 2p": 0.03, "Ti100 2p": -0.03, "N68 1s": -0.01, "N56 1s": -0.03, "N80 1s": 0.01, "N98 1s": 0.02, "N108 1s": -0.01, "N69 1s": -0.03, "N120 1s": 0.0, "Ti72 2p": 0.03, "N90 1s": -0.01, "N75 1s": -0.01, "Ti71 2p": 0.05, "N53 1s": -0.01}}], "agreement_of_the_functionals_on_the_changes": {"margin": 0.1, "all methods": {"on_each_atom's_sign": {"agree": 0, "disagree": 0, "too_close_to_tell": 2}, "on_each_pair's_order": {"agree": 0, "disagree": 0, "too_close_to_tell": 1}}, "LAK against r²SCAN": {"on_each_atom's_sign": {"agree": 0, "disagree": 0, "too_close_to_tell": 2}, "on_each_pair's_order": {"agree": 0, "disagree": 0, "too_close_to_tell": 1}, "mean_difference": 0.0, "mean_absolute_difference_as_percent_of_the_mean_size": null, "mean_absolute_difference_in_changes_between_atoms_as_percent_of_their_mean_size": null}, "PBEsol against r²SCAN": {"on_each_atom's_sign": {"agree": 0, "disagree": 0, "too_close_to_tell": 2}, "on_each_pair's_order": {"agree": 0, "disagree": 0, "too_close_to_tell": 1}, "mean_difference": 0.0, "mean_absolute_difference_as_percent_of_the_mean_size": null, "mean_absolute_difference_in_changes_between_atoms_as_percent_of_their_mean_size": null}}, "median minutes for one hole on 32 CPUs, with each functional starting from the last one's orbitals": {"PBEsol": 12.6, "r²SCAN": 11.5, "LAK": 9.4}, "run_times": ["single points of the ground state in VASP, in PBEsol, then r²SCAN, then LAK, 2 runs (301 to 302 atoms): 2,232 to 3,814 s each on 32 vCPUs (AMD EPYC, Intel Xeon).", "single points with a core hole in VASP, in PBEsol, then r²SCAN, then LAK, 6 runs (301 to 302 atoms): 1,282 to 3,103 s each on 32 vCPUs (AMD EPYC, Intel Xeon)."]}